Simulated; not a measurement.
{"formula": "BaMnO3", "space_group": "P6_3/mmc", "property": "a magnetic insulator's quasiparticle gap, and each spin's band edges", "method": {"name": "spin-polarised G₀W₀, starting from the crystal as relaxed in r²SCAN+U (U = 1.7 eV on Mn)", "program": "VASP 6.6.1; our DFT code", "settings": {"start": "r²SCAN+U"}, "as_run": ["The shifts are those of like states in PBEsol+U, at the edges' k-points and others near them in energy. They are found in a fixed potential, so any reordering of the d orbitals is left out."], "by_quantity": ["band gap, least direct gap: G₀W₀ from r²SCAN+U", "band gap: G₀W₀ from r²SCAN+U with spin–orbit coupling"], "spin_orbit_shift_from": {"band gap": "PBEsol+U"}, "in_general": "One step of many-body perturbation theory corrects each spin's band edges, in the ground state's magnetic order. Multiplets and phonons are left out, as is spin–orbit coupling unless named. Against 15 magnets' measured, mostly optical gaps, G₀W₀ from r²SCAN missed by 0.35 eV on average. From HSE06 it was near for Mn²⁺, and otherwise 0.8–1.8 eV too wide. In one more, nearly gapless in r²SCAN, both were far too narrow. VASP calculates every self-energy. Our own scripts extrapolate its results in mesh and basis, carry the basis's effect from state to state by a fit, interpolate between k-points, and add spin–orbit shifts from r²SCAN+U, or else PBEsol+U.", "caveats": ["In tests on several magnets, a second GW code with other pseudopotentials gave gaps up to 0.6 eV wider or narrower, which the stated numerical error doesn't cover."]}, "notes": ["G₀W₀ from r²SCAN+U, by VASP, on its structure and magnetic order from r²SCAN+U, with the screening's full dependence on frequency and without spin–orbit coupling or phonons. The start has a U of 1.7 eV on Mn, on which the result depends. G₀W₀'s self-energy takes that term's place."], "caution": "Some of these results are doubtful; see the notes after them.", "structure": {"cell": {"a": 5.715, "c": 4.842}, "sites": [["Ba", "2c", "1/3", "2/3", 0.25], ["Mn", "2a", 0, 0, 0], ["O", "6h", 0.8517, 0.7034, 0.25]], "relaxed_in": "r²SCAN+U (U = 1.7 eV on Mn)", "starting_structure": "a calculated one from the Materials Project"}, "values": {"band_gap_by_G₀W₀_from_r²SCAN+U_in_eV": 4.21, "least_direct_gap_within_one_spin_by_G₀W₀_from_r²SCAN+U_in_eV": 4.21, "splitting_of_the_conduction_edge_between_the_spins_by_G₀W₀_from_r²SCAN+U_in_eV": 0, "splitting_of_the_valence_edge_between_the_spins_by_G₀W₀_from_r²SCAN+U_in_eV": 0, "edges_in_opposite_spins_by_G₀W₀_from_r²SCAN+U": false, "band_gap_of_the_r²SCAN+U_run_from_which_G₀W₀_starts_in_eV": 2.79, "margin_from_the_conduction_edge_up_to_the_lowest_empty_d_level_by_G₀W₀_from_r²SCAN+U_in_eV": 0, "band_gap_by_G₀W₀_from_r²SCAN+U_with_spin–orbit_coupling_in_eV": 4.21, "splitting_of_the_conduction_edge_between_the_spins_by_G₀W₀_from_r²SCAN+U_with_spin–orbit_coupling_in_eV": 0, "margin_from_the_conduction_edge_up_to_the_lowest_empty_d_level_by_G₀W₀_from_r²SCAN+U_with_spin–orbit_coupling_in_eV": 0}, "notes_on_the_results": {"notes": ["Band gap by G₀W₀: 4.21 eV, direct. That is in the zone of the magnetic cell, which is twice as large as the crystal's primitive cell and folds its bands. Other k-points, in another valley or along a flat band, lie so near an edge in energy that whether the gap is direct is too close to tell.", "By their charge within the atoms' spheres, the states at the top are 79% O p, and those at the bottom 61% Mn d and 17% O p. In these runs r²SCAN+U's own gap is 2.79 eV. The electrons' permittivity ε∞, in the RPA on r²SCAN+U's orbitals, is 4.2 on the finest mesh. The quasiparticles' weights Z are 0.72 at the top and 0.73 at the bottom.", "Convergence: meshes of 8 and 12 k-points, with the screening and the empty bands cut off at 100 eV, put the two edge states 4.19 eV apart. Extrapolating the mesh changes that by −0.02 eV, and extrapolating the basis by +0.03 eV. These steps are numerical, and only their sum is G₀W₀'s gap. The basis's effect was found on a coarse mesh, in the chemical cell with parallel spins, with cutoffs of up to 390 eV, and carried to these states by a fit on their orbitals. The gap's numerical error is about ±0.17 eV, mostly from the basis.", "With spin–orbit coupling and the spins along c, the gap is 4.21 eV. The shifts are those of like states in PBEsol+U, at the edges' k-points and others near them in energy. They are found in a fixed potential, so any reordering of the d orbitals is left out. Self-consistent r²SCAN+U was tried first, but didn't finish, or didn't reach this state or find its like levels."], "on_the_method": {"caveats": ["Its least direct gap is in the zone of its magnetic cell, which is larger than the crystal's primitive cell and folds its bands, so an indirect gap can appear direct.", "The gap's numerical error is about ±0.17 eV, mostly from the basis."], "uncertainty_of_the_calculation": {"band gap": "0.17 eV"}}}, "run_times": {"this_calculation": ["Our DFT code, r²SCAN+U single point with band energies (20 atoms, 144 k-points, bands at 4 k-points, spin-polarised): 13 s on 16 vCPUs (AMD EPYC)."]}}